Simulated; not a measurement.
{"formula": "MgSb2H4F16", "space_group": "P-1", "property": "spin–orbit splittings at the band edges", "method": {"name": "r²SCAN with spin–orbit coupling", "program": "dft", "known_error": "In our tests on 11 semiconductors with no atom heavier than tellurium, r²SCAN's split-off energies were typically 5% under the measured ones (in Carrier and Wei, arXiv:cond-mat/0403409), while its gaps are usually too narrow, and its spin splittings have had only one test against measurement (Sakano et al., arXiv:1205.3005)."}, "notes": ["The bands, and so the gap, were made self-consistent with spin–orbit coupling, with no atom moved.", "The crystal has an inversion, which with time reversal keeps every level twofold, so no band's spins are split.", "Coordinates of k are in the reciprocal axes of the conventional cell.", "The remaining notes are on the crystal's structure and ground state.", "The gap of a halide in r²SCAN+rVV10 is typically 25 to 35% too narrow, by our tests."], "structure": {"cell": {"a": 4.988, "b": 5.87, "c": 8.977, "alpha": 89.82, "beta": 91.4, "gamma": 91.02}, "sites": [["Mg", "1a", 0, 0, 0], ["Sb", "2i", 0.4823, 0.7401, 0.7431], ["H", "2i", 0.021, 0.7471, 0.4598], ["H", "2i", 0.0513, 0.7455, 0.2348], ["F", "2i", 0.0934, 0.2491, 0.6268], ["F", "2i", 0.1291, 0.7598, 0.136], ["F", "2i", 0.1681, 0.7433, 0.6189], ["F", "2i", 0.2128, 0.2305, 0.1194], ["F", "2i", 0.3112, 0.9616, 0.869], ["F", "2i", 0.3313, 0.5169, 0.8645], ["F", "2i", 0.3424, 0.4768, 0.3686], ["F", "2i", 0.368, 0.0181, 0.3636]], "relaxed_in": "r²SCAN+rVV10", "starting_structure": "a guess, made by putting other elements into another crystal's structure, and relaxing or resizing it with learned potentials"}, "values": {"r²SCAN_gap_without_the_coupling_eV": 6.03, "r²SCAN_gap_with_the_coupling_eV": 6.03, "valence_top_at": "near k = (0.17, 0, −0.17)", "conduction_bottom_at": "Γ", "valence_spin_splitting_meV": 0, "valence_spin_splitting_coefficient_α_eV_Å": 0, "conduction_spin_splitting_meV": 0, "conduction_spin_splitting_coefficient_α_eV_Å": 0}, "ground_state": {"method": "r²SCAN+rVV10", "program": "dft", "energy_above_hull_meV_per_atom": 0, "magnetic_order": "none"}, "notes_on_the_results": {"notes": ["Without the coupling, neither edge is a threefold level that lies clear of the other bands, so no split-off energy is given."]}, "run_times": {"this_property": ["r²SCAN single point (23 atoms, 36 k-points): 14 s on 4 vCPUs (Intel Xeon).", "r²SCAN single point (23 atoms, 150 k-points): 6 s on 16 vCPUs (AMD EPYC).", "r²SCAN single point with band energies, 2 runs (23 atoms, 36 k-points): 4 s (bands at 37 k-points) and 8 s (bands at 142 k-points) on 16 vCPUs (AMD EPYC).", "r²SCAN+SOC single point with band energies (23 atoms, 36 k-points, with a search for the band edges over many further k-points): 34 s on 16 vCPUs (Intel Xeon).", "Together these used 15 vCPU-minutes."]}}